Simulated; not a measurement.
{"subject": "Segregation of O as an interstitial to the coincidence interface of C54 TiSi2(001) with N-terminated TiN(111)", "series": ["Guests as interstitials at the coincidence interface of C54 TiSi2(001) with N-terminated TiN(111), in which the guest changes", "O as an interstitial at the interfaces of TiSi2 (C54), in which the other material or the faces that meet changes"], "method": "Plane-wave PAW r²SCAN, at a cutoff of 540 eV, with no spin–orbit coupling, zero-point energy or entropy. The periodic cell has 253 sites and one guest for every 1.38 nm² of the interface, 12.6 Å from its images. Its size is fixed, and its second interface, whose atoms are held, is 11.9 Å away across the TiSi2. The learned potential PET-MAD proposed forms at the interface from 66 starts. r²SCAN relaxed 6 of those forms, mostly the likeliest to be lowest. The perfect crystal, in a cell of 96 sites, was searched likewise. The potential also started the guest on the host's sites, with that atom pushed into a hole or onto the face, and in further holes. Forms that DFT found lower from those are included. Throughout, the perfect crystal included, the guest is an added atom. It may prefer another sort of site, which isn't compared here. A guest beside a vacancy wasn't tried, and a large one may lie lower there. Nor was it tried on the sites of the TiN or inside that, where it may lie lower. Relaxations ran to 0.015 eV/Å, looser than the program's default, on 4 k-points with a Gaussian smearing of 0.25 eV. Each energy is a single point on 21 k-points, at a smearing of 0.15 eV, with a search for lower electronic states, extrapolated to no smearing. In those the program solves a few k-points and interpolates to the rest, which isn't its default, and the search's trials take a coarser mesh. The other cells' meshes are about as dense. The other methods are such single points on r²SCAN's lowest structures, scaled to their own volume of TiSi2: PBEsol (510 eV, lengths × 0.996) and RPBE (510 eV, lengths × 1.0114). Neighbours are an element's atoms up to 1.25 times as far as its nearest. A Bader charge is left out where the program warned that the basins are ill-defined. A segregation energy is a form's energy less that of the guest's lowest form in the perfect crystal, so a negative one means that the interface binds it. Whether the guest would dissolve or precipitate isn't tested.", "known_errors": "In our tests on 6 cases at interfaces, twice the area moved the lowest segregation energy by 0.04 eV on average (8% of the mean size, and at most 0.11 eV), and the change in the work of separation by 0.07 eV on average (8% of the mean size, and at most 0.18 eV). Harder searches on other potentials found a form over 0.05 eV lower, in the bulk or at the interface, in none of 20 random cases, and on the faces in 4 of 20. None of those tests had a compound wire or SiO2. An added guest in a conducting compound has many forms. ", "lab_check": "Too few measurements could be compared to pass or fail our segregation energies at interfaces. Against the only one, a loosely measured enthalpy at Al's interface with Al₂O₃, r²SCAN bound the guest too weakly, by 57% of the measured size.", "clean_interface": {"method": "r²SCAN", "surface_cells_of_wire_and_partner": [7, 19], "angle_between_their_shortest_lattice_vectors_deg": 4.2, "wire_strain_percent": 0, "partner_principal_strains_percent": [-3.1, -3.6], "wire_thickness_A": 11.9, "partner_thickness_A": 9.1, "wire_atoms_in_a_full_layer": 21, "wire_atoms_added_at_the_interface": -6, "wires_outer_layers": [{"atoms": 15, "spacing_from_the_partners_first_layer_A": 1.25}], "pairs_across_the_interface": {"Si-N": {"shortest_A": 1.71, "within_2.18_A": {"pairs_per_nm2": 8.7, "mean_A": 1.79}}, "Si-Ti": {"shortest_A": 2.63, "within_3.25_A": {"pairs_per_nm2": 7.3, "mean_A": 2.9}}, "Ti-N": {"shortest_A": 1.96, "within_2.77_A": {"pairs_per_nm2": 17.4, "mean_A": 2.04}}, "Ti-Ti": {"shortest_A": 2.81, "within_3.84_A": {"pairs_per_nm2": 17.4, "mean_A": 2.94}}}, "parted_face": "The faces keep the interface's own arrangement or number of atoms, so they aren't both perfect.", "work_of_adhesion_against_a_perfect_face_J_m2": 3.46, "work_of_parting_one_layer_within_the_wire_J_m2": 2.88, "doubts": ["Some of these results are doubtful; see the notes after them."], "found_by": "learned potentials' searches over translations and the number of the wire's formula units, with the lowest forms relaxed in r²SCAN. The orientation and termination were chosen, and the interface was kept sharp.", "antisites": "The clean interface already has Ti on a site of the crystal's Si (0.5 Å from the plane) and Si on sites of the crystal's Ti (2.7 to 3.0 Å from the plane). Sites here are named by their atoms in the clean cell. So a guest or vacancy in such an atom's place is really on the other sublattice, and its binding includes that antisite's removal, while the other element in its place restores the crystal's order.", "notes_on_the_results": {"doubts": ["At this strain the bare N-terminated face is metastable. "]}}, "in_the_perfect_crystal": [{"form": "interstitial", "r²SCAN": {"nearest_site_of_the_clean_cell_A": 1.44, "guest_to_neighbours_A": {"Si": [1.75, 1.76], "Ti": [1.94, 2.35, 2.35]}, "guest_Voronoi_volume_A3": 9.5, "largest_move_of_the_host_A": 0.37, "guest_Bader_charge_e": -1.71}}, {"form": "interstitial", "r²SCAN": {"nearest_site_of_the_clean_cell_A": 1.26, "guest_to_neighbours_A": {"Si": [1.68, 1.68], "Ti": [2.24, 2.24]}, "guest_Voronoi_volume_A3": 9.8, "largest_move_of_the_host_A": 0.45, "guest_Bader_charge_e": -1.77, "above_the_lowest_eV": 0.04}}], "at_the_interface": [{"form": "interstitial, 1.3 Å from the plane", "such_places_per_nm2": 0.73, "r²SCAN": {"nearest_site_of_the_clean_cell_A": 1.42, "guest_to_neighbours_A": {"Si": [1.73, 1.77], "Ti": [2.17, 2.49], "N": [2.33, 2.82, 2.87]}, "guest_Voronoi_volume_A3": 11.1, "largest_move_of_the_host_A": 0.74, "guest_Bader_charge_e": -1.67, "segregation_energy_eV": -2.6}}, {"form": "interstitial, 1.3 Å from the plane", "such_places_per_nm2": 0.73, "r²SCAN": {"nearest_site_of_the_clean_cell_A": 1.44, "guest_to_neighbours_A": {"Si": [1.66, 1.7], "Ti": [1.99]}, "guest_Voronoi_volume_A3": 11.3, "largest_move_of_the_host_A": 0.34, "guest_Bader_charge_e": -1.71, "segregation_energy_eV": -2.19}}, {"form": "interstitial, 1.4 Å from the plane", "such_places_per_nm2": 0.73, "r²SCAN": {"nearest_site_of_the_clean_cell_A": 1.32, "guest_to_neighbours_A": {"Si": [1.71, 1.75, 1.8]}, "guest_Voronoi_volume_A3": 11.1, "largest_move_of_the_host_A": 0.45, "guest_Bader_charge_e": -1.81, "segregation_energy_eV": -2.14}}, {"form": "interstitial, 1.9 Å from the plane", "such_places_per_nm2": 0.73, "r²SCAN": {"nearest_site_of_the_clean_cell_A": 1.2, "guest_to_neighbours_A": {"Si": [1.64], "Ti": [1.91, 2.11]}, "guest_Voronoi_volume_A3": 12.6, "largest_move_of_the_host_A": 0.45, "segregation_energy_eV": -2.1}}, {"form": "interstitial, 1.2 Å from the plane", "such_places_per_nm2": 0.73, "r²SCAN": {"nearest_site_of_the_clean_cell_A": 1.32, "guest_to_neighbours_A": {"Si": [1.69, 1.69], "Ti": [1.93]}, "guest_Voronoi_volume_A3": 11.3, "largest_move_of_the_host_A": 0.37, "guest_Bader_charge_e": -1.65, "segregation_energy_eV": -1.92}}, {"form": "interstitial, 2.1 Å from the plane", "such_places_per_nm2": 0.73, "r²SCAN": {"nearest_site_of_the_clean_cell_A": 1.27, "guest_to_neighbours_A": {"Si": [1.79, 1.87, 1.92], "Ti": [2.32]}, "guest_Voronoi_volume_A3": 11.3, "largest_move_of_the_host_A": 0.73, "guest_Bader_charge_e": -1.73, "segregation_energy_eV": -1.81}}], "lowest_form": {"segregation_energy_eV": {"r²SCAN": -2.6, "PBEsol": -2.42, "RPBE": -2.4}, "agreement": "The methods agree on the sign. In r²SCAN, PBEsol and RPBE the interface binds the guest. They span 0.20 eV, or 8% of the largest."}, "cohesion": {"method": "The cell is parted between its two materials by 13 Å of vacuum, with a dipole correction, and relaxed. The change in the work of separation is the guest's energy on the faces less that in its lowest form at the interface (Rice and Wang's measure), so a positive one strengthens it and a negative one embrittles it. This is ideal brittle parting, with no plasticity, and it matters only as far as the guest gathers there. r²SCAN relaxed 11 forms on the faces, all but one from the potential. The two materials stay joined at the cell's second interface.", "lab_check": "This sort missed its lab check, of the sign of a guest's effect on adhesion. With the guest in the lowest form that counted on either face, r²SCAN (in some cases r²SCAN+rVV10) had the right sign in 12 of 13 cases where it lowers a measured adhesion, and in 6 of 11 where it raises one (3 of 11 before we found values on oxides' faces unsound, and stopped counting them). With the guest kept on the wire's face those were 9 of 13 and 9 of 11. Most of the measurements are loose, and a bare face can be far more reactive than a real one.", "doubts": ["Some of these results are doubtful; see the notes after them."], "with_the_guest_on_the_face_of_the_wire": {"form": "added, 0.3 Å beneath the outermost plane of the face of TiSi2, near a site of Si, whose atom it has pushed out", "r²SCAN": {"site_without_the_guest": {"neighbours": "1 Si at a mean 2.31 Å and 3 Ti at a mean 2.56 Å"}, "guest_to_the_pushed_atom_A": 3.41, "guest_off_that_site_A": 0.74, "guest_to_neighbours_A": {"Ti": [1.89, 1.93, 2.01]}, "largest_move_of_the_host_but_for_the_pushed_atom_A": 1.9, "guest_Bader_charge_e": -1.23, "change_in_work_function_eV": -0.18, "segregation_energy_eV": -4.22}, "change_in_work_of_separation_eV_per_guest": {"r²SCAN": -1.62, "PBEsol": -1.78, "RPBE": -1.83}, "at_this_coverage": {"r²SCAN": {"J_m2": -0.19, "percent_of_the_clean_work": -4.4}}, "agreement": "The methods agree on the sign. In r²SCAN, PBEsol and RPBE it lowers the work of separation of the interface. They span 0.21 eV, or 11% of the largest."}, "with_the_guest_on_the_face_of_the_other_material": {"form": "added, on an atom of Ti that has come out through the N layer of the face of TiN", "r²SCAN": {"guest_to_neighbours_A": {"Ti": [1.62]}, "largest_move_of_the_host_A": 0.27, "guest_Bader_charge_e": -0.87, "change_in_work_function_eV": 1.87, "segregation_energy_eV": 0.74}, "change_in_work_of_separation_eV_per_guest": {"r²SCAN": 3.35, "PBEsol": 3.47, "RPBE": 2.46}, "at_this_coverage": {"r²SCAN": {"J_m2": 0.39, "percent_of_the_clean_work": 9.0}}, "agreement": "The methods agree on the sign. In r²SCAN, PBEsol and RPBE it raises the work of this parting, which isn't the easiest. They span 1.01 eV, or 29% of the largest."}, "notes_on_the_results": {"doubts": ["A form that counts on the faces moves three or more of the host's atoms by over 0.6 Å in this narrow cell, so its energy may depend on the coverage. ", "Relaxed again without the guest, the host of the form on the TiN ends in another form, 0.46 eV below the clean parted cell in r²SCAN. The guest's energies there count from that host. If it takes that form only once the guest has gone, they're too high by as much.", "In r²SCAN and RPBE, on the faces, the cell without the guest is magnetic, which may be an artefact.", "The clean TiSi2 parts more easily within itself, so this isn't where the joint would break, and its own atoms may also gain by staying on the other face.", "So its faces are metastable, and the value of a guest that disturbs them is unsure by up to about 3.9 eV."]}}, "structure": {"about": "The lowest form at the interface, relaxed in r²SCAN, in Å, from the guest outwards. The interface is normal to z.", "cell": [[11.873, 4.132, 0.0], [2.315, 12.397, 0.0], [0.306, 0.094, 21.004]], "atoms": "O 0.00 0.00 0.00; Si 0.55 -0.18 -1.63; Si -0.22 -1.60 0.73; Ti 1.36 1.47 0.83; N -0.11 0.99 2.11; Ti -1.50 1.85 0.73; N 1.03 -1.71 1.99; N -1.65 -1.47 1.83; Si 0.37 2.47 -1.42; Si -2.38 -1.57 -1.45; Si 2.30 -1.81 -1.31; Ti -0.08 -2.83 -1.55; Ti -3.20 -0.57 0.76; Si -2.67 1.13 -1.69; Si 2.82 1.33 -1.38; Ti 1.28 -0.06 3.17; N 2.78 0.66 1.97; Ti -1.54 0.17 3.19; N -2.94 1.06 1.92; Ti -0.15 1.28 -3.58; Si -0.08 -1.49 -3.66; N 1.54 3.28 1.85; Ti -0.39 -2.48 3.24; Ti 0.08 2.61 3.22; N -1.34 3.46 1.94; Si 2.18 -0.08 -3.63; Ti 0.09 4.21 0.67; Si -0.84 -4.22 0.39; Si -2.56 -0.27 -3.62; N -0.23 -0.79 4.46; Si 3.29 -3.10 0.65; Ti 4.29 1.36 0.83; Si -2.29 3.89 -1.15; N -0.51 -4.15 2.08; Ti 2.45 -2.63 3.15; N 3.98 -2.04 1.92; Si 4.71 -0.20 -1.36; Ti 2.87 2.36 3.22; Si 2.22 2.71 -3.49; N 1.38 1.61 4.47; Si -2.54 -4.08 -1.29; Ti -2.82 2.72 3.12; Si 2.21 -4.19 -1.66; N -1.47 1.84 4.44; Si 1.82 4.49 -1.36; Ti -3.15 -2.28 3.27; Si -2.41 2.75 -3.53; Ti 3.15 3.96 0.80; Si -4.96 -0.18 -1.33; N -4.55 -1.39 2.02; Ti 4.10 -0.30 3.15; Ti 2.32 -2.78 -3.72; Ti -2.48 -2.88 -3.58; N 2.63 -1.02 4.43; N 2.43 -4.40 1.59; Si -0.12 3.99 -3.53; N -3.07 -0.58 4.44; Ti -4.41 0.35 3.15; Si -4.11 3.62 0.33; N -3.44 -3.87 2.03; Si 0.19 -5.40 -1.34; Si -0.11 -4.23 -3.66; Si -4.67 -2.93 1.09; N 1.02 -3.42 4.42; Ti 4.65 -2.91 -1.47; N 4.42 3.02 1.98; Si 4.78 2.85 -1.29; Ti -0.12 0.89 5.71; Ti -4.87 -2.84 -1.35; N -1.85 -3.23 4.48; Ti 4.56 1.29 -3.47; Si 1.11 0.61 -5.75; Ti -1.30 -0.78 -5.73; N -4.25 3.69 2.05; Ti 1.13 -1.77 5.65; Ti 1.57 4.97 3.08; Ti 0.88 -5.08 3.21; Si 4.71 -1.43 -3.59; Ti -4.84 1.27 -3.52; Si -1.34 1.95 -5.67; N 0.12 4.24 4.45; Ti -1.33 5.13 3.12; Ti -2.01 -4.91 3.18; Ti -1.74 -1.53 5.74; Si -4.86 -1.47 -3.54; Si 1.05 -2.12 -5.82; N 4.26 1.37 4.44; Ti 2.77 0.67 5.68; Ti -3.45 -5.48 0.79; Ti -3.00 1.08 5.69; N -4.36 2.03 4.42; N 2.99 4.00 4.43; Ti 1.07 3.38 -5.68; Ti 3.46 -0.78 -5.73; Ti 1.52 3.28 5.73; Si -3.64 0.63 -5.70; N 3.20 5.67 1.93; Ti -1.39 3.48 5.71; N -2.77 4.41 4.45; Si -1.23 -3.51 -5.77; Si 3.38 1.98 -5.68; N 3.89 -3.63 4.39; Ti 5.74 2.13 3.22; Si -2.29 -5.49 -3.57; Ti 2.28 5.49 -3.60; Si 4.52 3.99 -3.55; N 1.27 -0.07 6.90; Ti -0.47 -4.13 5.68; N -1.60 0.14 6.94; N -2.12 -6.53 1.91; Si -3.75 -2.15 -5.69; N -4.71 -2.97 4.49; Ti 4.03 -1.99 5.65; Si 4.65 -4.17 -3.66; Ti 4.55 4.66 3.20; Ti 4.57 5.45 -1.48; N -0.60 -5.81 4.42; Si -4.89 -4.25 -3.50; N -0.34 -2.49 6.95; N 0.00 2.55 6.96; Ti -4.59 -1.31 5.70; N -6.15 -3.69 1.98; Si -1.26 4.78 -5.59; Si -2.84 -6.74 -1.53; Ti -4.89 -4.66 3.30; Ti -3.65 3.35 -5.68; Ti 2.41 -4.37 5.67; Si -4.98 -5.56 -1.35; Ti 1.11 -4.87 -5.79; Si 3.53 -3.49 -5.83; Ti -3.33 -3.92 5.73; Si 3.97 6.63 0.66; N 2.53 -2.70 6.87; Ti 4.39 3.04 5.74; N 2.87 2.32 6.95; Si -1.25 0.68 -7.78; N -3.48 -5.60 4.47; N -2.88 2.77 6.93; N -3.21 -2.26 6.97; Ti -4.27 3.70 5.67; Ti 5.66 0.43 5.71; N 4.15 -0.29 6.90; Si 1.09 2.01 -7.79; Ti 1.13 -0.73 -8.01; Ti 0.24 5.85 5.73; Ti -0.21 -0.84 8.16; N -4.96 -6.27 1.98; Si 3.49 4.79 -5.74; N -4.48 0.36 6.94; N 5.92 3.76 4.45; Ti -3.65 -4.87 -5.66; Si -1.36 -2.20 -7.91; Ti -6.33 -5.43 0.82; N 6.05 5.43 2.06; Si 6.34 5.50 0.37; Si 1.01 6.12 -5.75; Ti 1.37 1.57 8.21; Ti -1.50 1.79 8.19; Ti -1.27 3.38 -7.73; Si 3.48 0.67 -7.78; Ti 2.64 -1.03 8.09; Ti 3.13 5.64 5.66; N 0.91 -5.11 6.89; N 1.61 4.92 6.97; Si 1.09 -3.41 -7.92; N -1.97 -4.88 6.97; Ti -3.69 -0.77 -7.89; N -1.27 5.14 6.99; Ti -3.07 -0.59 8.20; Ti 5.81 3.37 -5.67; Si -3.73 1.94 -7.80; Ti 1.07 -3.45 8.12; Si 3.44 -2.16 -7.97; Si -6.02 -3.50 -5.68; N 4.62 6.37 4.41; Ti -1.81 -3.22 8.25; Si 4.67 6.83 -3.68; Ti -4.80 -7.02 -3.42; Si 1.13 4.75 -7.82; Ti 3.43 3.41 -7.89; Ti 0.06 4.20 8.25; N 5.78 2.09 6.94; Si -3.65 -3.44 -7.83; N -0.11 0.78 9.28; Ti 4.25 1.39 8.18; N -6.38 -5.37 4.46; Ti -1.32 -4.91 -7.99; Ti -4.39 2.04 8.16; N 4.48 4.70 6.93; Ti 3.00 3.98 8.19; N 1.25 -1.77 9.34; N 2.76 0.61 9.23; N -4.85 -4.64 6.98; N -1.65 -1.60 9.44; Si 6.60 6.97 -1.60; Ti -2.80 4.42 8.22; Ti 3.88 -3.64 8.19; N -2.99 1.06 9.25; Ti 5.98 5.42 5.66; Ti -4.96 -6.31 5.75; Si 5.75 1.96 -7.81; Ti 6.14 7.10 3.18; Ti -4.71 -2.96 8.21; Si -0.19 0.29 -9.99; Ti -0.61 -5.80 8.14; Ti -6.43 -7.05 3.20; Si -0.03 2.67 -9.78; Si 5.82 6.09 -5.73; N -1.50 3.42 9.49; Si -2.25 -1.14 -9.91; N -0.34 -4.23 9.42; N 3.91 -1.89 9.41; Ti 2.29 1.34 -10.02; Ti -2.47 1.42 -10.00; Si -6.01 -6.32 -5.69; N 1.49 3.24 9.86; Si 3.40 6.13 -7.89; Ti -3.49 -5.58 8.25; N 2.41 -4.40 9.31; N -4.59 -1.21 9.46; Ti -0.19 -2.75 -10.24; Si -3.71 -6.34 -7.67; Si 2.28 -1.60 -10.32; Ti 5.89 3.78 8.15; N 4.39 3.05 9.34; N -3.31 -3.83 9.50; Si 5.89 4.77 -7.82; Si -2.34 3.97 -9.88; N 0.26 5.85 9.27; N 5.67 0.47 9.40; Si 2.20 -4.13 -9.97; Si 4.66 0.22 -9.98; N -4.34 3.70 9.45; Si 2.23 4.18 -10.02; Ti -6.05 -4.91 -7.91; Si -4.93 -0.19 -10.07; Ti -0.19 5.45 -9.84; Si -3.01 -4.48 -9.92; Si 4.60 2.73 -9.96; Ti 4.63 6.37 8.14; Si -4.76 2.66 -9.99; Ti -4.94 -2.82 -10.05; Si -0.21 -5.43 -10.22; N 6.10 7.10 6.90; Ti 4.74 -2.95 -10.20; Ti -6.38 -5.34 8.22; N 3.09 5.62 9.82; N -6.48 -7.03 6.96; N 6.00 5.45 9.23; Ti 5.79 7.48 -7.93; Ti 4.72 5.44 -10.04; N -5.08 -6.25 9.39; Si -6.01 -7.67 -7.83; Si -4.85 -6.03 -9.92"}, "run_times": ["relaxations with the learned potential PET-MAD, which propose the guest's sites, 4 runs (96 to 253 atoms): 152 to 1,502 s each on 16 vCPUs (AMD EPYC).", "r²SCAN relaxation, 9 runs (96 to 97 atoms): 93 to 158 s each on 8 vCPUs (AMD EPYC).", "r²SCAN single point, with a search for lower electronic states, in the DFT code, 3 runs (96 to 97 atoms): 325 to 349 s each on 8 vCPUs (AMD EPYC).", "PBEsol stresses of the perfect crystal, for its lattice, in the DFT code (6 atoms): 76 s on 16 vCPUs (AMD EPYC).", "PBEsol single point, with a search for lower electronic states, in the DFT code, 2 runs (96 to 97 atoms): 181 to 206 s each on 8 vCPUs (AMD EPYC).", "RPBE stresses of the perfect crystal, for its lattice, in the DFT code (6 atoms): 59 s on 16 vCPUs (AMD EPYC).", "RPBE single point, with a search for lower electronic states, in the DFT code, 2 runs (96 to 97 atoms): 165 to 172 s each on 8 vCPUs (AMD EPYC).", "r²SCAN relaxation, 9 runs (253 to 254 atoms): 379 to 1,765 s each on 16 vCPUs (AMD EPYC, AMD EPYC 9755, Intel Xeon, Intel Xeon 6975P-C, Intel Xeon Platinum 8488C).", "r²SCAN single point, with a search for lower electronic states, in the DFT code, 7 runs (253 to 254 atoms): 814 to 3,049 s each on 32 vCPUs (AMD EPYC, Intel Xeon).", "PBEsol single point, with a search for lower electronic states, in the DFT code, 7 runs (253 to 254 atoms): 38 to 74 s each on one H100.", "RPBE single point, with a search for lower electronic states, in the DFT code, 7 runs (253 to 254 atoms): 37 to 100 s each on one H100.", "r²SCAN relaxation, 26 runs (253 to 254 atoms): 32 to 85 s each on one H100.", "r²SCAN single point, with a search for lower electronic states, in the DFT code, 5 runs (253 to 254 atoms): 117 to 184 s each on one H100."]}